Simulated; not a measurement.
{"material": "amorphous Si₇₂Al₂₂Ca₆ oxynitride with 70% N", "family": "silicate glasses and oxynitrides", "design": {"base": "Si", "second": "Al", "second_percent": 22, "third": "Ca", "third_percent": 6, "fourth": null, "fourth_percent": 0, "nitrogen": 70}, "nominal_atomic_percent": {"Al": 9.34, "Ca": 2.55, "N": 40.28, "O": 17.26, "Si": 30.57}, "method": "One cell of this glass, which learned potentials quenched from the melt and DFT then relaxed. One cell's values scatter about the glass's. Springs kept the hot anions from pairing. So fast a quench leaves more disorder than a real glass has, and the composition may really crystallise or unmix. VASP then calculated the cells in r²SCAN+rVV10 at one k-point, without spin. A cell counts as relaxed if no force is over 0.15 eV/Å. A learned potential proposes how the ions follow a strain or a field, and directions in which it slides are pinned. That can leave one cell's modulus a fifth too high. The moduli are Voigt's averages, an upper bound. Neighbours are counted within 1.32 times the cation's usual distance to its three nearest anions, and their means are over the cations. The mean bond length averages each kind of bond's median. The formation energy is from the elements' crystals and molecules, whose runs had their own cutoff and k-meshes, with no correction. The electrons' responses are plain r²SCAN's. The spectrum is of independent electrons on a finer mesh, with the empty bands raised by HSE06's shift. Tauc's line is fitted where α is 30,000 to 200,000 per cm, and no gap is given where it ends well below the cells' lowest transitions. The index is at 633 nm, from ε∞ in a finite field, with that spectrum's dispersion.", "check_against_measurements": {"summary": "Against measurements on dense films and bulk glasses of oxides and oxynitrides, this method's mean error, and its root-mean-square error in a change, were: density 1% low and 5% (45 cases); Young's modulus 18% low and 21% (29 cases); index 1% high and 3% (34 cases); dielectric constant κ 3% low and 37% (76 cases); Tauc gap 13% low and 23% (31 cases, and 1 with no value). Over amorphous materials of all sorts, they were 1% high and 2% for 50 bond lengths, and 1% high and 13% for 53 coordination numbers. No formation energy or thermal conductivity was compared.", "properties": {"density": {"bar": "met", "least_change_taken_as_resolved": "12%"}, "Young's modulus": {"bar": "missed, with an error in a change of 21% (23% among films), against a bar of 11% and 64% for predicting no change", "least_change_taken_as_resolved": "26%"}, "refractive index": {"bar": "missed, with an error in a change of 4.1% among films, against a bar of 3.5% and 19% for predicting no change", "least_change_taken_as_resolved": "7%"}, "dielectric constant κ": {"bar": "missed, with an error in a change of 37% (45% among films), against a bar of 15% and 90% for predicting no change", "least_change_taken_as_resolved": "45%"}, "Tauc gap": {"bar": "missed, with an error in a change of 23%, against a bar of 9% and 39% for predicting no change", "least_change_taken_as_resolved": "26%"}, "mean bond length": {"bar": "missed, with an error in a change of 2.7% among films, against a bar of 2% and 22% for predicting no change", "least_change_taken_as_resolved": "4%"}, "mean coordination number": {"bar": "missed, with an error in a change of 13% (15% among films), against a bar of 10% and 69% for predicting no change", "least_change_taken_as_resolved": "17%"}}}, "atoms_in_the_cell": {"Al": 10, "Ca": 2, "N": 40, "O": 17, "Si": 30}, "density_g_per_cm3": 2.882, "youngs_modulus_gpa": 185.025, "mean_coordination": 4.19, "mean_bond_length_angstrom": 1.807, "formation_energy_ev_per_atom": -1.656, "static_dielectric_constant": 8.41, "refractive_index": 1.89, "tauc_gap_ev": 5.083, "bulk_modulus_gpa": 123.789, "shear_modulus_gpa": 73.958, "electronic_dielectric_constant": 3.483, "hse06_gap_between_levels_at_gamma_ev": 4.569, "failures": [], "structure_from_the_learned_potential": {"cubic_cell_side_angstrom": 10.548, "positions_angstrom": {"Al": [[6.464, 0.133, 7.833], [5.842, 7.674, 9.2], [6.072, 10.314, 4.55], [10.401, 7.249, 9.375], [0.178, 2.378, 2.139], [4.005, 5.096, 4.191], [8.93, 9.986, 5.531], [3.73, 6.724, 1.737], [9.144, 4.897, 4.41], [1.713, 2.755, 4.352]], "Ca": [[3.921, 2.466, 7.118], [0.909, 2.602, 9.712]], "N": [[8.785, 8.32, 4.855], [1.7, 6.41, 1.846], [0.524, 8.694, 0.07], [7.171, 1.775, 8.217], [6.086, 8.328, 5.354], [0.045, 10.344, 6.1], [7.999, 3.337, 4.724], [8.325, 9.9, 1.135], [0.84, 7.856, 5.455], [4.707, 6.498, 3.255], [7.168, 1.877, 0.539], [7.52, 5.815, 4.896], [10.105, 6.216, 3.556], [0.312, 4.575, 0.364], [3.122, 8.526, 1.695], [3.555, 5.497, 0.341], [9.892, 8.342, 8.004], [3.389, 4.233, 8.544], [7.51, 4.317, 7.264], [4.98, 0.952, 8.883], [6.531, 7.483, 0.512], [5.287, 9.73, 0.39], [5.794, 5.875, 8.915], [5.263, 3.968, 5.137], [8.908, 1.787, 2.691], [7.505, 7.21, 7.303], [1.504, 2.437, 6.151], [3.495, 2.959, 3.496], [4.728, 8.825, 8.215], [9.722, 2.371, 7.075], [5.574, 3.505, 10.202], [0.971, 0.695, 8.529], [8.742, 6.076, 9.491], [7.922, 4.746, 0.945], [0.598, 3.797, 3.301], [3.65, 8.083, 5.426], [0.186, 8.751, 2.67], [2.291, 5.66, 4.478], [7.216, 9.206, 9.2], [5.164, 9.402, 3.247]], "O": [[7.786, 0.416, 4.697], [1.48, 1.354, 3.204], [3.821, 0.747, 1.887], [10.209, 4.785, 5.805], [5.239, 10.509, 6.222], [1.959, 2.535, 1.094], [10.088, 1.487, 0.621], [2.848, 10.001, 9.96], [5.895, 3.655, 2.412], [7.871, 9.868, 6.958], [2.476, 6.334, 7.03], [9.075, 7.32, 1.152], [0.83, 4.352, 7.984], [1.762, 8.829, 7.898], [6.061, 1.566, 3.824], [1.477, 6.313, 9.416], [9.008, 3.374, 9.346]], "Si": [[4.31, 9.742, 1.827], [7.521, 7.35, 5.528], [8.236, 8.609, 7.978], [4.864, 7.937, 4.112], [7.843, 1.909, 3.941], [6.681, 3.513, 0.992], [7.839, 6.437, 0.538], [6.926, 9.169, 0.35], [1.486, 8.184, 1.642], [4.388, 10.05, 9.475], [6.169, 1.996, 9.608], [1.761, 5.468, 0.393], [2.295, 6.996, 5.555], [2.157, 5.287, 8.173], [9.673, 8.838, 1.304], [1.427, 9.793, 9.213], [1.017, 5.444, 3.277], [10.225, 7.777, 4.133], [0.267, 3.608, 6.632], [4.773, 8.833, 6.497], [8.58, 1.11, 1.172], [7.366, 5.743, 8.198], [0.509, 8.845, 6.814], [2.778, 1.877, 2.279], [4.587, 4.8, 9.63], [0.431, 1.162, 7.006], [5.193, 2.957, 3.71], [8.338, 2.911, 7.901], [9.295, 4.593, 10.365], [6.94, 4.376, 5.566]]}}, "structure_relaxed_by_dft": {"cubic_cell_side_angstrom": 10.527, "positions_angstrom": {"Al": [[6.433, 0.13, 7.81], [5.851, 7.653, 9.151], [6.044, 10.308, 4.563], [10.293, 7.242, 9.519], [0.18, 2.372, 2.131], [3.974, 5.085, 4.212], [8.907, 9.979, 5.52], [3.704, 6.691, 1.758], [9.108, 4.896, 4.395], [1.703, 2.767, 4.339]], "Ca": [[3.899, 2.42, 7.128], [0.967, 2.592, 9.69]], "N": [[8.734, 8.316, 4.836], [1.686, 6.415, 1.843], [0.617, 8.799, 0.086], [7.153, 1.758, 8.194], [6.042, 8.318, 5.375], [0.039, 10.299, 6.108], [7.971, 3.35, 4.687], [8.339, 9.874, 1.117], [0.787, 7.814, 5.475], [4.699, 6.469, 3.266], [7.168, 1.874, 0.534], [7.487, 5.816, 4.902], [10.04, 6.218, 3.508], [0.321, 4.54, 0.359], [3.15, 8.507, 1.726], [3.543, 5.473, 0.361], [9.866, 8.328, 8.085], [3.346, 4.219, 8.55], [7.489, 4.283, 7.239], [4.963, 0.958, 8.875], [6.596, 7.453, 0.504], [5.304, 9.712, 0.409], [5.768, 5.854, 8.896], [5.236, 3.959, 5.138], [8.892, 1.774, 2.685], [7.476, 7.196, 7.308], [1.504, 2.436, 6.135], [3.478, 2.971, 3.491], [4.718, 8.807, 8.208], [9.693, 2.353, 7.017], [5.568, 3.499, 10.186], [1.005, 0.711, 8.503], [8.694, 5.955, 9.398], [7.945, 4.719, 0.95], [0.581, 3.793, 3.281], [3.609, 8.063, 5.41], [0.181, 8.725, 2.659], [2.257, 5.647, 4.469], [7.177, 9.203, 9.175], [5.189, 9.377, 3.248]], "O": [[7.756, 0.439, 4.708], [1.473, 1.358, 3.192], [3.827, 0.746, 1.913], [10.183, 4.788, 5.78], [5.187, 10.512, 6.218], [1.985, 2.539, 1.082], [10.095, 1.467, 0.622], [2.873, 9.997, 9.957], [5.884, 3.653, 2.4], [7.844, 9.842, 6.94], [2.455, 6.324, 7.032], [9.252, 7.338, 0.766], [0.796, 4.351, 7.97], [1.77, 8.826, 7.889], [6.041, 1.573, 3.812], [1.435, 6.322, 9.432], [9.022, 3.292, 9.316]], "Si": [[4.332, 9.726, 1.837], [7.483, 7.351, 5.531], [8.216, 8.599, 7.977], [4.844, 7.916, 4.11], [7.819, 1.911, 3.929], [6.682, 3.505, 0.99], [7.869, 6.388, 0.457], [6.934, 9.143, 0.348], [1.516, 8.203, 1.649], [4.402, 10.031, 9.475], [6.162, 1.989, 9.591], [1.759, 5.455, 0.399], [2.254, 6.977, 5.554], [2.116, 5.291, 8.182], [9.736, 8.887, 1.243], [1.449, 9.792, 9.213], [0.984, 5.441, 3.261], [10.175, 7.765, 4.128], [0.258, 3.606, 6.608], [4.724, 8.82, 6.496], [8.575, 1.106, 1.167], [7.341, 5.7, 8.169], [0.484, 8.802, 6.852], [2.782, 1.879, 2.28], [4.563, 4.788, 9.622], [0.438, 1.154, 6.983], [5.175, 2.968, 3.701], [8.324, 2.88, 7.868], [9.291, 4.522, 10.315], [6.913, 4.369, 5.553]]}}, "run_times": ["melt and quench on the learned potential PET-MAD-S 1.6 (with VASP's single points, to correct its pressure), 6 runs (97 to 101 atoms): 5,475 to 7,598 s each on 4 vCPUs (AMD EPYC).", "r²SCAN+rVV10 relaxation in VASP, 6 runs (97 to 101 atoms): 233 to 473 s each on 16 vCPUs (AMD EPYC).", "r²SCAN response to a field in VASP, 4 runs (97 to 101 atoms): 727 to 1,452 s each on 16 vCPUs (AMD EPYC).", "r²SCAN+rVV10 force constants in VASP, 4 runs (97 to 101 atoms): 351 to 708 s each on 16 vCPUs (AMD EPYC).", "r²SCAN+rVV10 elastic constants in VASP, 6 runs (97 to 101 atoms): 452 to 897 s each on 16 vCPUs (AMD EPYC, Intel Xeon).", "HSE06 levels in VASP, 4 runs (97 to 101 atoms): 86 to 146 s each on 16 vCPUs (AMD EPYC).", "r²SCAN optical spectrum in VASP, 4 runs (97 to 101 atoms): 340 to 694 s each on 16 vCPUs (AMD EPYC)."]}